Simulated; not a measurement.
{"formula": "Ca3SnSe4", "space_group": "P4/mmm", "property": "refractive index and optical absorption", "method": {"name": "r²SCAN+rVV10 by independent particles, moved to HSE06's gap, without excitons, local fields, phonons or spin–orbit coupling", "program": "dft", "known_error": "In our tests on 54 crystals with direct gaps over 1.2 eV, it missed the refractive index measured below the gap by 3% on average, while Abbe numbers were about a quarter too high, and absorption near the edge was often only half the measured."}, "caution": "Some of these results are doubtful; see the notes after them.", "structure": {"cell": {"a": 4.193, "c": 11.908}, "sites": [["Ca", "1a", 0, 0, 0], ["Ca", "2h", 0.5, 0.5, 0.2494], ["Sn", "1b", 0, 0, 0.5], ["Se", "1c", 0.5, 0.5, 0], ["Se", "1d", 0.5, 0.5, 0.5], ["Se", "2g", 0, 0, 0.2478]], "relaxed_in": "r²SCAN+rVV10", "starting_structure": "a calculated one, made by putting other elements into a structure from the Materials Project or the Crystallography Open Database and relaxing it with the learned potential PET-OMat"}, "values": {"refractive_index_at_long_wavelengths": 3.25, "electronic_permittivity": 10.6, "refractive_index_at_589_nm": 3.43, "refractive_index_at_589_nm_by_polarisation": {"across c": 3.75, "along c": 2.9}, "birefringence_at_long_wavelengths": 0.891, "birefringence_at_589_nm": 0.845, "abbe_number": null, "onset_of_direct_absorption_at_1_per_μm_eV": 0.65, "onset_above_band_gap_eV": 0.0, "onset_of_direct_absorption_at_10_per_μm_eV": 1.5, "direct_absorption_at_589_nm_per_μm": 27, "efficiency_of_an_ideal_solar_cell_0.5_μm_thick_by_direct_absorption_percent": 21.0}, "ground_state": {"method": "r²SCAN+rVV10", "program": "dft", "energy_above_hull_meV_per_atom": 22, "magnetic_order": "none"}, "notes_on_the_results": {"notes": ["Every transition is moved up by 0.16 eV, which makes the least direct gap 0.65 eV, as in HSE06. That is also its band gap.", "The transition across r²SCAN+rVV10's least direct gap, at X, is allowed: its Kane energy 2|p|²/m is 2.60 eV, as a mean over polarisations (3.9 across c and 0.00 along c).", "Some polarisation reaches 1 per μm at 0.65 eV, and at 2.30 eV all of them do, a spread of 1.65 eV. By axis, it is first reached at 0.65 eV across c and 2.30 eV along c.", "Up to 8 eV, the mean ε₂, smoothed, has peaks of 11 at 2.3 eV and 12 at 4.7 eV.", "Light of 589 nm lies above the direct gap, so the index there is the real part of a complex one, which we haven't tested and which can change fast with the wavelength. The mean index doesn't rise from 656 nm to 486, where it is 3.40 and 1.92, so it has no Abbe number.", "Sunlight (AM1.5G) offers 61.1 mA/cm² above the band gap of 0.65 eV, of which a film 500 nm thick on a mirror, with no reflection at its front, absorbs 60.7. With only the radiative loss of a perfect absorber with that gap, a film's efficiency would be 21.0%.", "Spin–orbit coupling, which is left out, narrows the least direct gap by 0.06 eV, and may move the onsets by as much.", "The onsets share the error of HSE06's gap. In our tests on 27 semiconductors to which it gave under 1 eV, HSE06 missed the measured gap by 0.2 eV on average.", "The remaining notes are on the crystal's structure and ground state.", "In r²SCAN+rVV10, a gap as narrow as this crystal's is often half the real one, or less."]}, "run_times": {"this_property": ["HSE06 single point with band energies (8 atoms, 147 k-points, bands at 3 k-points): 30 s on 16 vCPUs (AMD EPYC).", "r²SCAN+rVV10 single point with independent-particle optics, 2 runs (8 atoms, 100 k-points): 16 s (1 k-point for the optics, 26 empty bands) and 5.8 min (54 empty bands) on 4 vCPUs (AMD EPYC).", "Together these used 32 vCPU-minutes."]}}